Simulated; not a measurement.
{"formula": "YNiPb", "space_group": "Pnma", "property": "orbital make-up of the electronic states", "method": {"name": "r²SCAN, with Löwdin's projections of the states", "program": "our DFT code", "known_error": "In our tests on 61 crystals, our DFT code and VASP agreed within 0.05 eV on a centre and 1 point on a share nine times in ten, but another choice of orbitals often changes a share by 10 to 60% of itself, and typically moves a centre by 0.1 eV, or by 0.3 for an early metal's d and 0.7 for a metal's p."}, "notes": ["Our DFT code projects the states on free atoms' orbitals, made orthogonal by Löwdin's method, and our own script averages over energy, so counts and shares are approximate.", "A shell's centre is the mean energy of the middle 80% of its filled states, over all its element's atoms, and its marks are the means around their 10% and 90% points. Its count includes its share of the bonds, so a formally empty shell has one too.", "Energies are from the Fermi level, and states are counted down to −12 eV, or −17 for Y 4d, Pb 6s and Pb 6p. A shell may have gaps between its marks, so its centre is a mean and needn't be a level. Weight in a distant band can pull a mark far out, and the centre too.", "Densities of states are of both spins, and are converged to about 5%, except beside narrow peaks and in dips. Those at the Fermi level are averaged over about 0.1 eV, so beside a steep edge they take in its tail.", "The rest of the states lies in shells that aren't named, such as most elements' outer s, or in no orbital, as between the atoms. Most metals' empty p shells aren't projected on, so their neighbours' counts and shares take in part of that weight.", "The d shell of Y is wide enough to take in part of the neighbours' states, so its weight in the filled states and at the Fermi level can be too high.", "These states are calculated without spin–orbit coupling, which would split Pb 6p."], "caution": "The crystal's structure or ground state is in some doubt; see the notes after the results.", "structure": {"cell": {"a": 7.201, "b": 4.528, "c": 7.762}, "sites": [["Y", "4c", 0.0123, 0.25, 0.2052], ["Ni", "4c", 0.2966, 0.25, 0.9172], ["Pb", "4c", 0.1934, 0.25, 0.588]], "relaxed_in": "r²SCAN", "starting_structure": "a calculated one from the Open Quantum Materials Database"}, "values": {"filled_shells": {"Y 4d": {"electrons_per_atom": 2.1, "centre_eV": -2.15, "lower_mark_eV": -6.9, "upper_mark_eV": -0.4}, "Ni 3d": {"electrons_per_atom": 8.9, "centre_eV": -1.57, "lower_mark_eV": -2.5, "upper_mark_eV": -0.8}, "Pb 6s": {"electrons_per_atom": 1.5, "centre_eV": -9.28, "lower_mark_eV": -10.1, "upper_mark_eV": -6.5}, "Pb 6p": {"electrons_per_atom": 3.1, "centre_eV": -2.65, "lower_mark_eV": -4.5, "upper_mark_eV": -0.6}}, "states_at_the_fermi_level_per_eV_per_atom": 0.49, "mean_states_per_eV_per_atom_in_ranges_from_the_fermi_level": {"−1.5 to 0 eV": 1.37, "−0.3 to 0 eV": 0.61, "0 to 0.3 eV": 0.42, "0 to 1.5 eV": 0.5}, "shares_at_the_fermi_level_percent": {"Y 4d": 35, "Ni 3d": 33, "Pb 6p": 24, "Pb 6s": 1, "the rest": 6}, "states_at_the_fermi_level_per_eV_per_atom_of_its_element": {"Y 4d": 0.52, "Ni 3d": 0.49, "Pb 6s": 0.018, "Pb 6p": 0.36}}, "ground_state": {"method": "r²SCAN", "program": "our DFT code", "energy_above_hull_meV_per_atom": 0, "magnetic_order": "none"}, "notes_on_the_results": {"notes": ["Within 1.5 eV of the Fermi level the density of states, per eV and atom and averaged over about 0.1 eV, is highest (4.32) at the lower end of that range. Within 1.5 eV of the Fermi level it is lowest (0.31) at +0.40 eV.", "The remaining notes are on the crystal's structure and ground state.", "Learned potentials relaxed some other structures of this formula and put them higher, and DFT didn't calculate them, so one may still be lower."]}, "run_times": {"this_property": ["Our DFT code, r²SCAN single point with density of states (12 atoms, 200 k-points, 1,215-point k-mesh for the density of states): 42 s on 16 vCPUs (AMD EPYC)."]}}